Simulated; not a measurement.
{"formula": "TiO2", "space_group": "C2/m", "property": "lattice thermal conductivity", "of": {"temperature_K": 300}, "method": {"name": "the phonons' Boltzmann equation with three-phonon, four-phonon and isotope scattering, and wave-like tunnelling between branches, on forces from r²SCAN", "program": "The DFT code, phono3py 4.13 and FourPhonon 1.3, with our own scripts for the force constants", "known_error": "In our test of r²SCAN near 300 K on 44 crystals that are bonded in three dimensions, it lay typically 13% above single crystals' measured values and 50% above polycrystals', and one in ten was off by a factor of 2."}, "notes": ["The conductivity is a mean over directions, for the perfect lattice as it is at 0 K, whether or not that survives to this temperature.", "The force constants were fitted to the forces in 118 randomly displaced supercells, with Born charges found by perturbation theory with r²SCAN.", "The strongest bonds set the cubic forces' share, which says little of a loosely held atom.", "The carriers' medians are weighted by the heat that each mode carries, and that of the free path needn't be the product of the other two. These medians follow whichever modes still carry the heat, so more scattering can raise them.", "Branches are counted from the lowest at each wavevector.", "The phonons' mesh has 910 wavevectors, and a listed mode's share of the heat is that of all its equivalent wavevectors together. The modes nearest Γ also stand for the longer waves that the mesh misses, so their shares, and those of the lowest frequencies, depend on the mesh.", "Tunnelling between branches is in the conductivity, and is left out of the shares of the heat and of the medians.", "The grains' walls are taken to scatter every phonon. The values by axis within one grain have the bulk crystal's tunnelling.", "An element's sites are numbered in the order in which the structure lists them.", "Wavevectors q are in the reciprocal axes of the conventional cell.", "The remaining notes are on the crystal's structure and ground state.", "In a wide-gap oxide of Ti, V, Nb, Ta, Mo or W, the gap in r²SCAN is typically 0 to 15% below the measured edge of absorption, by our tests."], "structure": {"cell": {"a": 12.187, "b": 3.733, "c": 6.561, "beta": 107.01}, "sites": [["Ti", "4i", 0.1007, 0, 0.2097], ["Ti", "4i", 0.1944, 0, 0.7827], ["O", "4i", 0.0583, 0, 0.8705], ["O", "4i", 0.133, 0, 0.5036], ["O", "4i", 0.264, 0, 0.1531], ["O", "4i", 0.3615, 0, 0.7942]], "relaxed_in": "r²SCAN", "starting_structure": "a calculated one from the Materials Project"}, "values": {"conductivity_W_per_m_K": 8.3, "conductivity_by_axis_W_per_m_K": {"a": 7.5, "b": 10, "c": 6.7}, "isotopically_pure_conductivity_W_per_m_K": 8.3, "conductivity_in_100_nm_grains_W_per_m_K": 5.4, "conductivity_by_axis_within_one_100_nm_grain_W_per_m_K": {"a": 4.8, "b": 7.2, "c": 4.3}, "frequency_below_which_heat_is_carried_in_100_nm_grains_cm-1": {"50%": 102, "90%": 348}, "percent_of_heat_by_the_lowest_three_branches_in_100_nm_grains": 67, "lattice_thermal_diffusivity_mm2_per_s": 3.2, "isochoric_heat_capacity_MJ_per_m3_K": 2.57, "heat_carriers": {"median_free_path_nm": 44, "median_speed_km_per_s": 3.8, "median_lifetime_ps": 8.7, "percent_of_heat_capacity_that_carries_half_the_heat": 0.65}, "frequency_below_which_heat_is_carried_cm-1": {"50%": 77, "90%": 297}, "percent_of_heat_by_frequency_cm-1": {"0 to 50": 26, "50 to 100": 39, "100 to 150": 15, "150 to 200": 4, "200 to 250": 3, "250 to 300": 4, "300 to 350": 4, "350 to 400": 2, "over 400": 4}, "percent_of_heat_by_branch": {"1": 39, "2": 24, "3": 17, "4": 1, "5": 1, "6": 1, "7 to 36": 17}, "modes_that_carry_the_most_heat": [{"branch": 1, "at": "q = (0, 1/13, 0)", "equivalent_wavevectors": 2, "frequency_cm-1": 25, "speed_km_per_s": 3.8, "lifetime_ps": 150, "percent_of_heat": 3.5}, {"branch": 1, "at": "q = (1/5, 0, 0)", "equivalent_wavevectors": 2, "frequency_cm-1": 20, "speed_km_per_s": 3.5, "lifetime_ps": 210, "percent_of_heat": 3.2}, {"branch": 2, "at": "q = (0, 1/13, 0)", "equivalent_wavevectors": 2, "frequency_cm-1": 29, "speed_km_per_s": 4.2, "lifetime_ps": 89, "percent_of_heat": 2.6}, {"branch": 1, "at": "q = (0, 1/13, 1/7)", "equivalent_wavevectors": 4, "frequency_cm-1": 38, "speed_km_per_s": 3.9, "lifetime_ps": 56, "percent_of_heat": 2.3}, {"branch": 1, "at": "q = (0, 0, 1/7)", "equivalent_wavevectors": 2, "frequency_cm-1": 27, "speed_km_per_s": 3.5, "lifetime_ps": 110, "percent_of_heat": 2.2}, {"branch": 3, "at": "q = (1/5, 0, 0)", "equivalent_wavevectors": 2, "frequency_cm-1": 51, "speed_km_per_s": 8.9, "lifetime_ps": 22, "percent_of_heat": 2.2}, {"branch": 2, "at": "q = (0, 0, 1/7)", "equivalent_wavevectors": 2, "frequency_cm-1": 29, "speed_km_per_s": 3.7, "lifetime_ps": 85, "percent_of_heat": 1.9}, {"branch": 1, "at": "q = (1/5, 1/13, 0)", "equivalent_wavevectors": 4, "frequency_cm-1": 37, "speed_km_per_s": 4.3, "lifetime_ps": 38, "percent_of_heat": 1.8}], "heat_capacity_weighted_anharmonic_linewidth_percent_of_frequency": 2.9, "cubic_forces_at_classical_thermal_displacements_percent_of_harmonic": 15, "four_phonon_percent_of_heat_carrying_phonons_scattering": 7, "tunnelling_percent_of_conductivity": 9}, "measured": ["Measured on TiO2 (rutile, P42/mnm): thermal conductivity 8.4 W/(m K) (300 K).", "Measured on TiO2 (tetragonal): thermal conductivity 8.4 W/(m K) (single crystal, in the basal plane, 298 K).", "Measured on TiO2 (rutile, P42/mnm): thermal conductivity 12.6 W/(m K) (single crystal, along c, 313 K).", "Measured on TiO2 (phase not stated): thermal conductivity 8.4 W/(m K) (ceramic, 300 K, 2% porosity).", "Measured on TiO2 (phase not stated): thermal conductivity 8.3 W/(m K) (in the basal plane, 250 K).", "Measured on TiO2 (tetragonal): thermal conductivity 8.3 W/(m K).", "Measured on TiO2 (P42/mnm): thermal conductivity 6.5 W/(m K) (in the basal plane, 295 K, time-domain thermoreflectance).", "Measured on TiO2 (rutile, P42/mnm): thermal conductivity 12.9 W/(m K) (along c, 298 K)."], "ground_state": {"method": "r²SCAN", "program": "dft", "energy_above_hull_meV_per_atom": 0, "magnetic_order": "none"}, "notes_on_the_results": {"notes": ["The conductivity would be 7% higher without four-phonon scattering, and 1% lower in the relaxation-time approximation.", "Our own correction for the longest sound waves, which phono3py's mesh samples poorly, gives 13% of the conductivity.", "Tunnelling isn't calculated again for the mean values without four-phonon scattering, with one isotope of each element and in grains, but is held at 0.71 W/(m K).", "By the fitted force constants, the lowest optical mode at Γ is 128 cm⁻¹, moving the atoms mostly along b, with 87% of its kinetic energy on Ti (75% on Ti1 and 13% on Ti2) and 13% on O; and the lowest mode of the waves that double the cell, at q = (0, 0, 1/2), is 71 cm⁻¹, moving the atoms mostly along a, with 63% of its kinetic energy on Ti (34% on Ti2 and 29% on Ti1) and 37% on O (13% on O4 and 13% on O3).", "A separate calculation of its harmonic spectrum, by frozen waves, found no imaginary mode at its own wavevectors."]}, "run_times": {"this_property": ["Drawing of randomly displaced supercells: 2 s on 4 vCPUs (AMD EPYC).", "r²SCAN single point, 88 runs: from 12 s (36 atoms, 2×2×2 k-mesh) to 63 s (48 atoms, 8 k-points) on 4 vCPUs, summing to 33 min.", "r²SCAN single point, 34 runs (60 atoms): from 9 s to 14 s (both of those: 2×2×2 k-mesh) on 16 vCPUs (AMD EPYC), summing to 6.6 min.", "r²SCAN DFPT permittivity and Born charges with their ground state (12 atoms, 72 k-points, further k-points of its own for the field's response): 15 s on 16 vCPUs (Intel Xeon).", "phono3py and FourPhonon, phonon Boltzmann transport with three-phonon scattering and randomly sampled four-phonon processes, after a fit of force constants to given forces (12 atoms, 910 three-phonon q-points): 9.6 min on 16 vCPUs (AMD EPYC).", "Together these used 6.6 vCPU-hours."]}}